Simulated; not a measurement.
{"formula": "Ag3VS4", "space_group": "C2/c", "property": "orbital make-up of the electronic states", "method": {"name": "r²SCAN, with Löwdin's projections of the states", "program": "our DFT code", "known_error": "In our tests on 61 crystals, our DFT code and VASP agreed within 0.05 eV on a centre and 1 point on a share nine times in ten, but another choice of orbitals often changes a share by 10 to 60% of itself, and typically moves a centre by 0.1 eV, or by 0.3 for an early metal's d and 0.7 for a metal's p."}, "notes": ["Our DFT code projects the states on free atoms' orbitals, made orthogonal by Löwdin's method, and our own script averages over energy, so counts and shares are approximate.", "A shell's centre is the mean energy of the middle 80% of its filled states, over all its element's atoms, and its marks are the means around their 10% and 90% points. Its count includes its share of the bonds, so a formally empty shell has one too.", "Energies are from the valence-band top, and states are counted down to −12 eV, or −17 for V 3d and S 3p. A shell may have gaps between its marks, so its centre is a mean and needn't be a level. Weight in a distant band can pull a mark far out, and the centre too.", "The shares of the highest filled and the lowest empty state are means over any states that are degenerate with them. Those within 0.3 eV can differ, since a flatter band nearby can outweigh that state.", "The rest of the states lies in shells that aren't named, such as most elements' outer s, or in no orbital, as between the atoms. Most metals' empty p shells aren't projected on, so their neighbours' counts and shares take in part of that weight.", "The remaining notes are on the crystal's structure and ground state.", "r²SCAN puts Cu's and Ag's filled d levels too high, so such a compound's gap is typically 0.6 to 1.1 eV too narrow, and can close."], "caution": "The crystal's structure or ground state is in some doubt; see the notes after the results.", "values": {"filled_shells": {"Ag 4d": {"electrons_per_atom": 9.8, "centre_eV": -3.58, "lower_mark_eV": -4.9, "upper_mark_eV": -1.9}, "V 3d": {"electrons_per_atom": 3.7, "centre_eV": -2.82, "lower_mark_eV": -6.4, "upper_mark_eV": -1.3}, "S 3p": {"electrons_per_atom": 4.7, "centre_eV": -3.0, "lower_mark_eV": -5.1, "upper_mark_eV": -0.8}}, "shares_within_0.3_eV_of_the_valence_band_top_percent": {"S 3p": 71, "Ag 4d": 21, "V 3d": 3, "the rest": 5}, "shares_within_0.3_eV_of_the_conduction_band_bottom_percent": {"V 3d": 69, "S 3p": 14, "Ag 4d": 2, "the rest": 15}, "shares_of_the_highest_filled_state_percent": {"S 3p": 73, "Ag 4d": 20, "V 3d": 4, "the rest": 4}, "shares_of_the_lowest_empty_state_percent": {"V 3d": 70, "S 3p": 9, "Ag 4d": 1, "the rest": 20}}, "structure": {"cell": {"a": 12.321, "b": 5.743, "c": 11.607, "beta": 120.37}, "sites": [["Ag", "4a", 0, 0, 0], ["Ag", "8f", 0.2228, -0.2855, 0.357], ["V", "4e", 0, 0.3258, 0.25], ["S", "8f", 0.0884, 0.4718, 0.9284], ["S", "8f", 0.1368, 0.1026, 0.2327]], "relaxed_in": "r²SCAN", "starting_structure": "a calculated one from the Open Quantum Materials Database"}, "ground_state": {"method": "r²SCAN", "program": "our DFT code", "energy_above_hull_meV_per_atom": 67, "magnetic_order": "none"}, "notes_on_the_results": {"notes": ["The remaining notes are on the crystal's structure and ground state.", "The crystal's relaxation moved far from the starting structure.", "The crystal lies 67 meV per atom above another structure of this formula, one from our own calculations in space group Pmn2_1."]}, "run_times": {"this_property": ["Our DFT code, r²SCAN single point with density of states (16 atoms, 6×6×6 k-mesh, 11×11×11 k-mesh for the density of states): 95 s on 16 vCPUs (Intel Xeon)."]}}